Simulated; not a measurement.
{"formula": "La3RhZn", "space_group": "C2/m", "property": "electric field gradients and quadrupole couplings", "method": {"name": "r²SCAN", "program": "dft", "known_error": "In our tests on 74 crystals, 83 quadrupole couplings of various elements lay typically 10% from the measured ones, and within 25% four times in five, though small ones can be far off."}, "notes": ["The gradients are for atoms at rest. Vzz is the tensor's principal value of largest size. A coupling is the size of eQVzz/h, for the isotope's tabulated quadrupole moment Q (Stone, IAEA, INDC(NDS)-0833, 2021). A site's number counts its element's sites in the structure's order."], "caution": "Some of these results are doubtful; see the notes after them.", "values": {"sites": {"La1": {"Vzz_1e21_V_per_m2": -6.11, "asymmetry": 0.67, "Vzz_axis": "at 89° to its shortest bond (to Rh)", "isotope": "139La", "quadrupole_coupling_size_MHz": 30.4, "highest_NQR_line_MHz": 6.22}, "La2": {"Vzz_1e21_V_per_m2": 4.83, "asymmetry": 0.02, "Vzz_axis": "at 52° to its shortest bond (to Rh)", "isotope": "139La", "quadrupole_coupling_size_MHz": 24.0, "highest_NQR_line_MHz": 5.15}, "La3": {"Vzz_1e21_V_per_m2": 6.06, "asymmetry": 0.0, "Vzz_axis": "at 60° to its shortest bond (to Rh)", "isotope": "139La", "quadrupole_coupling_size_MHz": 30.2, "highest_NQR_line_MHz": 6.47}, "Rh": {"Vzz_1e21_V_per_m2": -14.3, "asymmetry": 0.0}, "Zn": {"Vzz_1e21_V_per_m2": 1.86, "asymmetry": 0.1, "isotope": "67Zn", "quadrupole_coupling_size_MHz": 5.48, "highest_NQR_line_MHz": 1.64}}}, "structure": {"cell": {"a": 11.803, "b": 5.505, "c": 9.381, "beta": 112.64}, "sites": [["La", "4i", 0.1213, 0, 0.4152], ["La", "4i", 0.341, 0, 0.8512], ["La", "4i", 0.3768, 0, 0.2219], ["Rh", "4i", 0.392, 0, 0.5528], ["Zn", "4i", 0.0878, 0, 0.9546]], "relaxed_in": "r²SCAN", "starting_structure": "a calculated one from the Alexandria database"}, "ground_state": {"method": "r²SCAN", "program": "dft", "energy_above_hull_meV_per_atom": 49, "magnetic_order": "none"}, "notes_on_the_results": {"notes": ["At Rh and Zn, a coarser mesh of k-points may change the gradient by up to a quarter, or by 0.04 × 10²¹ V/m² where it is small."]}, "run_times": {"this_property": ["r²SCAN single point with electric field gradients, 2 runs (10 atoms): 19 s (720 k-points) and 76 s (1,536 k-points) on 16 vCPUs."]}}